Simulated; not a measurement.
{"formula": "Ca2MgRh2Sn3", "space_group": "Cm", "property": "optical response and colour of a metal", "method": {"name": "r²SCAN", "program": "dft", "known_error": "In our tests on 21 metals, its reflectance near 633 nm missed the measured one by 4 percentage points in the median, but by 19 to 28 in copper, TiN and AuAl₂, and in an earlier test by 38 in VN."}, "notes": ["The spectrum is that of independent particles, without local fields or spin–orbit coupling. The free electrons' damping isn't calculated, but taken as 0.1 eV. The transitions between bands are smeared by 0.1 eV, and their lifetimes, which would smooth peaks and dips, are left out.", "A reflectance is a flat surface's at normal incidence, and the colour is that of its mirror reflection in daylight. They and ε are means over polarisations. The film is free-standing and has that mean ε, and the sunlight is AM1.5G. The sphere is far smaller than the wavelength, and a value for a range is a mean over photon energy.", "The lowest plasmon is taken as the first energy at which ε₁ rises through zero with an ε₂ under 2, or under 5 if that zero is sharp. The strongest peak of energy loss can lie far higher. Over 8 eV ε₁ often grazes zero, so the plasmon can be many eV wide, and another zero could have counted. Its energy hasn't been tested against measurement."], "structure": {"cell": {"a": 10.588, "b": 4.4, "c": 7.597, "beta": 90.61}, "sites": [["Ca", "2a", 0, 0, 0], ["Ca", "2a", 0.1287, 0, 0.5025], ["Mg", "2a", 0.4066, 0, 0.3043], ["Rh", "2a", 0.2761, 0, 0.9921], ["Rh", "2a", 0.8524, 0, 0.5118], ["Sn", "2a", 0.4187, 0, 0.6969], ["Sn", "2a", 0.7114, 0, 0.806], ["Sn", "2a", 0.7176, 0, 0.2065]], "relaxed_in": "r²SCAN", "starting_structure": "a calculated one from the Open Quantum Materials Database"}, "values": {"unscreened_plasma_energy_of_free_electrons_eV": 3.77, "least_unscreened_plasma_energy_over_polarisations_eV": 3.09, "polarisation_of_plasmon_and_onset": "in the direction in which the crystal conducts best", "lowest_plasmon_eV": 13.44, "interband_onset_eV": null, "reflectance_percent": {"450 nm": 43, "550 nm": 47, "633 nm": 47, "650 nm": 47}, "permittivity_at_633_nm": {"ε1": 0.96, "ε2": 13}, "interband_ε2": {"0.5 eV": 71, "0.75 eV": 44, "1 eV": 26, "1.25 eV": 18, "1.5 eV": 13, "2 eV": 13, "3 eV": 11, "5 eV": 7.1}, "colour_CIELAB": {"L*": 74, "a*": 0, "b*": 3, "C*": 3}, "sunlight_absorbed_by_an_opaque_piece_percent": 44, "daylight_through_a_10_nm_film_percent": 34, "width_of_hyperbolic_range_eV": 0.0, "absorption_of_a_small_sphere_in_water_um2_per_um3": {"400 to 700 nm": 20, "700 to 1350 nm": 7.6}, "mean_interband_ε2_from_800_to_2500_nm": 31}, "ground_state": {"method": "r²SCAN", "program": "dft", "energy_above_hull_meV_per_atom": 38, "magnetic_order": "none"}, "notes_on_the_results": {"notes": ["The free electrons' plasma energy is 3.77 eV (4.5 along b, 3.6 at 4° from c and 3.1 nearly perpendicular to the bc plane). The plasmon is given for light polarised in the direction in which the crystal conducts best. That polarisation's ε₁ first rises through zero at 2.08 eV, but with an ε₂ of 11 that is too damped to count as a plasmon. The lowest zero that is sharp, or has little loss, is the plasmon at 13.44 eV.", "For light polarised in the direction in which the crystal conducts best, the ε₂ of the transitions between bands is already over 1 at 0.3 eV, the lowest energy that is looked at, so no onset is given. A clear window, in which it stays under 1 just above the plasmon, is looked for only where the plasmon lies under 5 eV.", "At 633 nm, by axis, ε is −2.6 + 11i at 11° from c, −0.80 + 10i along b and 6.3 + 17i at 11° from a. Depending on the polarisation, the reflectance runs from 44 to 49%, a contrast of 5 points.", "The absorption of a small sphere of it in water has no strong, clear peak between 0.5 and 5 eV, but rises to 66 μm² per μm³ by 5 eV. The sphere's plasmon needs ε₁ near −3.5 and a small ε₂.", "From 3.66 eV to 5.02 eV, ε₁ is negative for one polarisation and positive for another, and that is the widest of several such stretches. But to count as hyperbolic it has to be larger in size than ε₂ in both, and no such range is 0.05 eV wide. Within that stretch it comes nearest at 4.16 eV, where ε is −2.4 + 8.6i nearly perpendicular to the ab plane and 1.6 + 7.5i along b."]}, "run_times": {"this_property": ["r²SCAN single point with independent-particle optics (8 atoms, 320 k-points, 80-point k-mesh for the optics, 126 bands, k·p interpolation between the k-points): 1.9 min on 4 vCPUs (AMD EPYC)."]}}